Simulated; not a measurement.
{"formula": "LaTaO4", "space_group": "Pbca", "property": "core-level binding energy in X-ray photoemission", "of": {"line": "O 1s"}, "method": {"name": "HSE06 without the valence electrons' spin–orbit coupling, with a core electron taken out of one atom in a supercell of 96 atoms, and the valence electrons relaxed (ΔSCF)", "program": "dft", "known_error": "In our tests without moments, this calculation in HSE06 missed 25 measured lines of B to Ti by 0.45 eV on average, mostly on the low side."}, "notes": ["The hole leaves the supercell charged. The DFT code adds 0.40 eV for its periodic images, with the electrons' permittivity of 4.5 to 4.8 that it gives in r²SCAN.", "Counted from the valence band's top, an energy tells as much of that top as of the atom's charge, and a spectrum that is counted from the Fermi level would lie higher.", "The sites of O are numbered as the structure lists them, and a value without a site is the mean over its atoms.", "The energies are the calculation's own, with no measured line to set their scale. In the supercell, the DFT code's search for a lower state of the electrons was off. Satellites, vibrations and surfaces are left out.", "The remaining notes are on the crystal's structure and ground state.", "A real form can lie above another if it is made at high pressure or temperature. DFT can also misrank two forms, as r²SCAN puts rutile above anatase, and hcp Co above bcc.", "In a wide-gap oxide of Ti, V, Nb, Ta, Mo or W, the gap in r²SCAN is typically 0 to 15% below the measured edge of absorption, by our tests."], "structure": {"cell": {"a": 7.523, "b": 7.962, "c": 11.1}, "sites": [["La", "8c", 0.247, 0.1275, 0.0262], ["Ta", "8c", 0.0003, 0.6156, 0.7503], ["O", "8c", 0.0021, 0.1265, 0.2472], ["O", "8c", 0.07, 0.122, 0.5801], ["O", "8c", 0.0685, 0.6266, 0.5793], ["O", "8c", 0.2499, 0.126, 0.8067]], "relaxed_in": "r²SCAN", "starting_structure": "a calculated one from the Materials Project"}, "values": {"binding_energy_from_the_valence_band_top_eV": 526.51, "binding_energy_from_the_valence_band_top_by_site_eV": {"O1": 526.56, "O2": 526.24, "O3": 526.24, "O4": 526.98}, "counted_from": "the valence band's top"}, "ground_state": {"method": "r²SCAN", "program": "dft", "energy_above_hull_meV_per_atom": 19, "magnetic_order": "none"}, "notes_on_the_results": {"notes": ["The same calculation in plain r²SCAN gives a mean of 527.84 eV. Part of that difference is the core's own, and alike in all of the element's crystals.", "The remaining notes are on the crystal's structure and ground state.", "The crystal's structure is within 0.1 Å of space group Pbcm.", "The crystal lies 19 meV per atom above another structure of this formula, a measured one (COD 1528966) in space group P2_1/c."]}, "run_times": {"this_property": ["HSE06 single point (48 atoms, 8 k-points): 58 s on 16 vCPUs (AMD EPYC).", "r²SCAN DFPT permittivity and Born charges with their ground state (48 atoms, 18 k-points, further k-points of its own for the field's response): 78 s on 16 vCPUs (AMD EPYC).", "pydefect, image-charge correction: 1 s on 4 vCPUs (AMD EPYC).", "HSE06 ΔSCF core-level binding energy from a ground state and a spin-polarised core-hole run, 4 runs (96 atoms, 4 k-points): 36 to 53 min each on 32 vCPUs (Intel Xeon), summing to 3.0 h.", "r²SCAN single point (48 atoms, 8 k-points): 13 s on 4 vCPUs (AMD EPYC).", "r²SCAN ΔSCF core-level binding energy from a ground state and a spin-polarised core-hole run, 4 runs (96 atoms, 4 k-points): 87 s to 1.8 min each on 16 vCPUs (AMD EPYC), summing to 6.6 min.", "Together these used 99 vCPU-hours."]}}